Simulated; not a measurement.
{"formula": "Pd5CuIn2", "space_group": "Pbam", "property": "optical response and colour of a metal", "method": {"name": "r²SCAN", "program": "dft", "known_error": "In our tests on 21 metals, its reflectance near 633 nm missed the measured one by 4 percentage points in the median, but by 19 to 28 in copper, TiN and AuAl₂, and in an earlier test by 38 in VN."}, "notes": ["The spectrum is that of independent particles, without local fields or spin–orbit coupling. The free electrons' damping isn't calculated, but taken as 0.1 eV. The transitions between bands are smeared by 0.1 eV, and their lifetimes, which would smooth peaks and dips, are left out.", "A reflectance is a flat surface's at normal incidence, and the colour is that of its mirror reflection in daylight. They and ε are means over polarisations. The film is free-standing and has that mean ε, and the sunlight is AM1.5G. The sphere is far smaller than the wavelength, and a value for a range is a mean over photon energy.", "The lowest plasmon is taken as the first energy at which ε₁ rises through zero with an ε₂ under 2, or under 5 if that zero is sharp."], "structure": {"cell": {"a": 5.549, "b": 10.994, "c": 4.1}, "sites": [["Pd", "2a", 0, 0, 0], ["Pd", "4g", 0.0507, 0.2574, 0], ["Pd", "4h", 0.2041, 0.6113, 0.5], ["Cu", "2c", 0, 0.5, 0], ["In", "4h", 0.204, 0.866, 0.5]], "relaxed_in": "r²SCAN", "starting_structure": "a calculated one from the Alexandria database"}, "values": {"unscreened_plasma_energy_of_free_electrons_eV": 4.55, "least_unscreened_plasma_energy_over_polarisations_eV": 4.22, "polarisation_of_plasmon_and_onset": "along b", "lowest_plasmon_eV": null, "interband_onset_eV": null, "reflectance_percent": {"450 nm": 56, "550 nm": 65, "633 nm": 68, "650 nm": 68}, "permittivity_at_633_nm": {"ε1": -13, "ε2": 23}, "interband_ε2": {"0.5 eV": 37, "0.75 eV": 32, "1 eV": 33, "1.25 eV": 42, "1.5 eV": 39, "2 eV": 21, "3 eV": 9.9, "5 eV": 5.3}, "plasmonic_quality_−ε1/ε2_at_633_nm": 0.58, "colour_CIELAB": {"L*": 84, "a*": 0, "b*": 7, "C*": 7}, "sunlight_absorbed_by_an_opaque_piece_percent": 35, "daylight_through_a_10_nm_film_percent": 25, "width_of_hyperbolic_range_eV": 0.0, "absorption_of_a_small_sphere_in_water_um2_per_um3": {"400 to 700 nm": 19, "700 to 1350 nm": 3.7}, "mean_interband_ε2_from_800_to_2500_nm": 36}, "ground_state": {"method": "r²SCAN", "program": "dft", "energy_above_hull_meV_per_atom": 4, "magnetic_order": "none"}, "notes_on_the_results": {"notes": ["The free electrons' plasma energy is 4.55 eV (4.4 along a, 5.0 along b and 4.2 along c). The plasmon is given for light polarised along b, where the crystal conducts best. That polarisation's ε₁ first rises through zero at 0.99 eV, but with an ε₂ of 35 that is too damped to count as a plasmon. That polarisation has no plasmon up to 24 eV.", "Up to 8 eV, the mean ε₂ of the transitions between bands has local peaks of 42 at 1.3 eV and 7.1 at 4.4 eV. For light polarised along b, the ε₂ of the transitions between bands is already over 1 at 0.3 eV, the lowest energy that is looked at, so no onset is given.", "At 633 nm, depending on the polarisation, it reflects 68% along a, 70% along b and 67% along c, a contrast of 3 points.", "Between 0.5 and 5 eV, a small sphere of it in water absorbs with its most prominent peak at 3.87 eV, where its cross-section for each volume is 64 μm² per μm³ and ε is −1.7 + 5.7i for the polarisation that absorbs most. By 5 eV that cross-section has risen further, to 84. The sphere's plasmon needs ε₁ near −3.5 and a small ε₂.", "From 1.25 eV to 1.41 eV, ε₁ is negative for one polarisation and positive for another, and that is the widest of several such stretches. But to count as hyperbolic it has to be larger in size than ε₂ in both, and no such range is 0.05 eV wide. Within that stretch it comes nearest at 1.34 eV, where ε is −3.6 + 42i along a, −3.1 + 41i along b and 4.0 + 45i along c."]}, "run_times": {"this_property": ["r²SCAN single point with independent-particle optics (16 atoms, 240 k-points, 120-point k-mesh for the optics, 263 bands, k·p interpolation between the k-points): 6.6 min on 4 vCPUs (Intel Xeon)."]}}